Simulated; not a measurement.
{"formula": "Mg5Ag6Au", "space_group": "Immm", "property": "plasma frequency and Fermi velocity", "method": {"name": "r²SCAN", "program": "The DFT code and BoltzTraP2 26.3.1", "known_error": "In our tests on 28 metals, its plasma frequencies missed the measured ones by 13% in the median and were mostly too high, most of all in the magnets Fe and FeSn, at 1.7 and 2.6 times the measured."}, "notes": ["BoltzTraP2 interpolated the bands from 1110 irreducible k-points. The sums over the Fermi surface are at 300 K, without spin–orbit coupling. The plasma frequency is Drude's, unscreened. All electrons are taken to have one mean free path λ, which isn't calculated. Correlations that make electrons heavier are left out."], "structure": {"cell": {"a": 4.517, "b": 6.96, "c": 13.526}, "sites": [["Mg", "2a", 0, 0, 0], ["Mg", "4i", 0, 0, 0.3425], ["Mg", "4j", 0.5, 0, 0.1709], ["Ag", "4h", 0, 0.2642, 0.5], ["Ag", "8l", 0, 0.2434, 0.168], ["Au", "2d", 0.5, 0, 0.5]], "relaxed_in": "r²SCAN", "starting_structure": "a calculated one from the Alexandria database"}, "values": {"plasma_frequency_eV": 7.06, "rms_fermi_velocity_1e5_m_per_s": 11.4, "resistivity_times_mean_free_path_1e-16_ohm_m2": 11.8, "lowest_plasma_frequency_eV": 6.7, "highest_plasma_frequency_eV": 7.56, "resistivity_times_mean_free_path_along_best_axis_1e-16_ohm_m2": 10.4, "resistivity_times_mean_free_path_along_worst_axis_1e-16_ohm_m2": 13.1}, "ground_state": {"method": "r²SCAN", "program": "dft", "energy_above_hull_meV_per_atom": 56, "magnetic_order": "none"}, "notes_on_the_results": {"notes": ["The plasma frequency is 7.56 eV along a, 6.90 along b and 6.70 along c, with a root mean square of 7.06. On their own k-mesh, these sums have 0.26 states per eV and atom at the Fermi level.", "The resistivity times λ is 10.4 × 10⁻¹⁶ Ω m² along a, 12.2 along b and 13.1 along c, with a harmonic mean of 11.8."]}, "run_times": {"this_property": ["r²SCAN single point with band energies, 8 runs (12 atoms, 192 k-points): from 7 s (bands at 66 k-points) to 44 s (bands at 320 k-points) on 16 vCPUs, summing to 2.5 min.", "BoltzTraP2, band interpolation and Boltzmann transport, 4 runs (12 atoms, 6 bands): from 10 s (66 irreducible k-points) to 23 s (1,110 irreducible k-points) on 4 vCPUs (AMD EPYC), summing to 60 s.", "Together these used 43 vCPU-minutes."]}}